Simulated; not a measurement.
{"formula": "Bi2MoO6", "space_group": "Pca2_1", "property": "dielectric response", "method": {"name": "r²SCAN perturbation theory, at 0 K", "program": "dft", "known_error": "In our tests of r²SCAN on salts of Pb or Bi, without spin–orbit coupling, the static permittivity was typically 17% from the measured one and up to 68% (12 crystals), and no electronic permittivity under 10 was compared with a measurement."}, "notes": ["r²SCAN can greatly overstate the polar distortion of a salt of Pb or Bi, and the frequencies and the static permittivity may then be well off.", "The indices and the reflectance, at normal incidence, hold well below the gap and above the vibrations, and the polarisability is by Clausius and Mossotti's relation. A single permittivity is a mean over directions, and the single index and the reflectance follow from the mean electronic permittivity. The principal indices are listed lowest first, and the birefringence is their spread.", "Tensors have x along a and y in the plane of a and b, and a Born tensor is that of the atom at its site's listed position, with a row for each direction of the field. An element's sites are numbered in the structure's order.", "The listed frequencies are harmonic, at Γ and transverse, with each degenerate set given once. Stability away from Γ wasn't calculated.", "The static permittivity is for a cell that keeps its shape, so it leaves out any part from a piezoelectric strain."], "caution": "Some of these results are doubtful; see the notes after them.", "values": {"static_permittivity": 40.2, "electronic_permittivity": 5.82, "ionic_permittivity": 34.4, "refractive_index": 2.41, "principal_refractive_indices": [2.358, 2.425, 2.454], "birefringence": 0.096, "reflectance_below_the_gap": 0.171, "electronic_polarisability_Å3_per_formula_unit": 18.5, "static_permittivity_tensor": [[38.5, 0, 0], [0, 50.5, 0], [0, 0, 31.6]], "electronic_permittivity_tensor": [[5.88, 0, 0], [0, 6.02, 0], [0, 0, 5.56]], "born_charges_e": [{"site": "Bi1", "mean": 4.75, "tensor": [[4.87, 0.2, -0.39], [0.84, 4.61, 0.55], [-0.26, -0.01, 4.78]]}, {"site": "Bi2", "mean": 4.72, "tensor": [[4.66, 0.46, -0.25], [0.79, 4.52, 0.52], [-0.13, -0.08, 4.98]]}, {"site": "Mo", "mean": 6.63, "tensor": [[7.02, -0.61, -0.5], [-0.3, 7.46, 0], [0.22, 0.11, 5.41]]}, {"site": "O1", "mean": -2.86, "tensor": [[-1.87, 1.07, 0.06], [1.0, -4.43, -1.59], [-0.27, -0.94, -2.29]]}, {"site": "O2", "mean": -2.86, "tensor": [[-2.09, 1.41, -0.02], [1.28, -4.38, -1.3], [-0.18, -0.71, -2.12]]}, {"site": "O3", "mean": -2.28, "tensor": [[-3.03, -0.32, -1.9], [-0.33, -1.19, -0.47], [-1.67, -0.46, -2.63]]}, {"site": "O4", "mean": -2.3, "tensor": [[-3.49, 0.63, 1.71], [0.61, -1.24, -0.17], [1.62, -0.28, -2.16]]}, {"site": "O5", "mean": -2.91, "tensor": [[-3.07, -0.58, -0.12], [-0.32, -2.68, -0.33], [0.17, -0.23, -2.97]]}, {"site": "O6", "mean": -2.89, "tensor": [[-3.0, -0.61, -0.23], [-0.35, -2.68, -0.31], [0.16, -0.23, -3.01]]}], "infrared_active_frequencies_cm-1": [37, 37, 50, 63, 66, 67, 67, 73, 77, 81, 82, 88, 94, 95, 99, 101, 126, 129, 130, 138, 149, 151, 155, 157, 158, 186, 190, 196, 207, 210, 218, 224, 229, 253, 254, 255, 262, 277, 280, 284, 286, 299, 300, 306, 320, 321, 333, 344, 352, 364, 364, 378, 390, 391, 398, 402, 405, 406, 407, 419, 436, 445, 493, 512, 522, 585, 614, 690, 692, 719, 730, 730, 777, 808, 810, 845, 857, 947], "permittivity_that_each_adds": [0.04, 0.0, 0.01, 7.41, 0.04, 5.92, 1.38, 2.24, 0.0, 0.06, 0.23, 0.02, 1.35, 0.65, 3.34, 0.02, 0.01, 0.02, 0.03, 0.53, 0.05, 0.0, 0.0, 0.01, 0.0, 0.35, 0.09, 0.03, 0.03, 0.0, 0.22, 0.27, 2.38, 0.06, 0.24, 0.02, 0.0, 1.73, 0.06, 0.32, 0.18, 0.25, 0.02, 0.06, 0.18, 0.56, 0.46, 0.0, 0.0, 1.3, 0.11, 0.0, 0.0, 0.01, 0.02, 0.0, 0.0, 0.0, 0.07, 0.0, 0.14, 0.04, 0.71, 0.01, 0.01, 0.0, 0.08, 0.03, 0.28, 0.41, 0.23, 0.0, 0.0, 0.0, 0.06, 0.02, 0.01, 0.0], "other_optical_frequencies_cm-1": [54, 68, 69, 81, 84, 102, 103, 140, 192, 216, 252, 281, 294, 300, 304, 328, 345, 393, 414, 441, 442, 532, 544, 619, 693, 719, 947], "highest_polar_longitudinal_frequency_cm-1": 947}, "measured": ["Measured: highest zone-centre phonon 853 cm⁻¹ (gamma, powder, Raman)."], "structure": {"cell": {"a": 5.54, "b": 16.318, "c": 5.551}, "sites": [["Bi", "4a", 0.0256, 0.0772, 0.0126], ["Bi", "4a", 0.0234, 0.5771, 0.5], ["Mo", "4a", 0.0073, 0.7496, 0.9806], ["O", "4a", 0.0723, 0.6431, 0.8836], ["O", "4a", 0.0816, 0.1445, 0.4004], ["O", "4a", 0.1973, 0.272, 0.7145], ["O", "4a", 0.2228, 0.7713, 0.6375], ["O", "4a", 0.2352, -0.0003, 0.7257], ["O", "4a", 0.2356, 0.4997, 0.211]], "relaxed_in": "r²SCAN", "starting_structure": "a measured one from the Crystallography Open Database"}, "ground_state": {"method": "r²SCAN", "program": "dft", "energy_above_hull_meV_per_atom": 0, "magnetic_order": "none"}, "notes_on_the_results": {"notes": ["The k-mesh may be coarse for the vibrations. It wasn't refined further, since a small error in their forces would change the static permittivity by under 4%.", "Of the 34.4 that the ions add to the mean permittivity, 7.41 comes from the vibration at 63 cm⁻¹ (kinetic energy 87% Bi), 5.92 from that at 67 cm⁻¹ (47% Bi, 32% Mo and 21% O) and 3.34 from that at 99 cm⁻¹ (38% Bi, 32% O and 30% Mo). The polar vibrations' mean frequency, weighted by what each adds and taken over inverse squares, is 85 cm⁻¹.", "The lowest optical vibration's kinetic energy is 95% Bi, and the highest one's 95% O.", "The remaining notes are on the crystal's structure and ground state.", "Only estimates put some other structures of this formula higher, so one may still be lower. They rest partly on a stored DFT result in the DFT code's r²SCAN+rVV10, shifted by a fit to the scale of the DFT code's r²SCAN, and partly on a structure that a learned potential relaxed, and DFT didn't.", "Without spin–orbit coupling, a wide gap in r²SCAN of an oxide of Bi is typically within about 10% of the measured edge of absorption."]}, "run_times": {"this_property": ["r²SCAN DFPT Γ-point phonons, permittivity and Born charges with their ground state (36 atoms, 32 k-points, further k-points of its own for the field's response): 6.4 min on 16 vCPUs (AMD EPYC)."]}}